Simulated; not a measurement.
{"series": "adsorption of a growth species, as the reaction changes (crystal: InAs; face: (001)-β2(2×4); cover: none)", "what_changes": "the reaction", "about": "These values are gathered from the members' own records, and the series may have further members that aren't given here. A pair of members is compared in the methods that have both. The methods disagree on it if two put it in opposite orders, each by more than any stated margin, and it's otherwise too close to tell if one is within that margin. Signs are counted likewise. A percentage is null where the mean size is within the margin. Agreement between methods doesn't show that they're right.", "quantities": [{"quantity": "the adsorption energy, in eV", "methods_and_checks": ["Plane-wave PAW DFT on slabs in the DFT code, with no zero-point terms. A learned potential proposed the structures, r²SCAN+rVV10 converged them, and any other method is a single point on those. This sort of step hasn't been checked against measurements. Where 17 of our saddles' energies from the gas were set against experiments, mostly for small molecules on silicon and metals, r²SCAN+rVV10 was off by 0.38 eV on average (70% of their mean size), and too low in 16. On the same structures the error was 0.30 eV (55%) in rev-vdW-DF2, 0.28 eV (51%) in RPBE. RPBE has no dispersion term, so can put a state that dispersion binds, as it does a large adsorbed molecule, far too high. The methods' agreement is therefore also counted without it."], "members": [{"member": "As₂(g) → As₂*", "note": "Its own record lists a doubt. It opens a bond of the surface's as it binds.", "r²SCAN+rVV10": -2.0, "HSE06-D3(BJ)": -2.34, "rev-vdW-DF2": -1.69, "RPBE": -1.08}, {"member": "As₄(g) → As₄*", "r²SCAN+rVV10": -0.91, "HSE06-D3(BJ)": -1.4, "rev-vdW-DF2": -0.83, "RPBE": 0.12}, {"member": "GaCH₃(g) → GaCH₃*", "note": "Its own record lists a doubt. It opens a bond of the surface's as it binds.", "r²SCAN+rVV10": -2.81, "HSE06-D3(BJ)": -2.89, "rev-vdW-DF2": -2.19, "RPBE": -1.56}, {"member": "GaCl(g) → GaCl*", "note": "Its own record lists a doubt. It opens a bond of the surface's as it binds.", "r²SCAN+rVV10": -2.49, "HSE06-D3(BJ)": -2.61, "rev-vdW-DF2": -1.82, "RPBE": -1.19}, {"member": "InCH₃(g) → InCH₃*", "note": "Its own record lists a doubt. It opens a bond of the surface's as it binds.", "r²SCAN+rVV10": -2.49, "HSE06-D3(BJ)": -2.63, "rev-vdW-DF2": -1.91, "RPBE": -1.2}, {"member": "InCl(g) → InCl*", "note": "Its own record lists a doubt. It opens a bond of the surface's as it binds.", "r²SCAN+rVV10": -2.33, "HSE06-D3(BJ)": -2.5, "rev-vdW-DF2": -1.69, "RPBE": -0.96}, {"member": "P₂(g) → P₂*", "note": "Its own record lists a doubt. It opens a bond of the surface's as it binds.", "r²SCAN+rVV10": -1.53, "HSE06-D3(BJ)": -1.79, "rev-vdW-DF2": -1.21, "RPBE": -0.56}, {"member": "Sb₂(g) → Sb₂*", "note": "Its own record lists a doubt. It opens a bond of the surface's as it binds.", "r²SCAN+rVV10": -2.83, "HSE06-D3(BJ)": -3.27, "rev-vdW-DF2": -2.4, "RPBE": -1.74}], "agreement": {"margin": 0.03, "all methods but RPBE": {"on_each_member's_sign": {"agree": 8, "disagree": 0}, "on_each_pair's_order": {"agree": 25, "disagree": 0, "too_close_to_tell": 3}}, "all methods": {"on_each_member's_sign": {"agree": 7, "disagree": 1}, "on_each_pair's_order": {"agree": 25, "disagree": 1, "too_close_to_tell": 2}}, "HSE06-D3(BJ) against r²SCAN+rVV10": {"on_each_member's_sign": {"agree": 8, "disagree": 0}, "on_each_pair's_order": {"agree": 26, "disagree": 0, "too_close_to_tell": 2}, "mean_difference": -0.255, "mean_absolute_difference_as_percent_of_the_mean_size": 11.7, "mean_absolute_difference_in_changes_between_members_as_percent_of_their_mean_size": 24.0}, "rev-vdW-DF2 against r²SCAN+rVV10": {"on_each_member's_sign": {"agree": 8, "disagree": 0}, "on_each_pair's_order": {"agree": 25, "disagree": 0, "too_close_to_tell": 3}, "mean_difference": 0.456, "mean_absolute_difference_as_percent_of_the_mean_size": 21.0, "mean_absolute_difference_in_changes_between_members_as_percent_of_their_mean_size": 31.8}, "RPBE against r²SCAN+rVV10": {"on_each_member's_sign": {"agree": 7, "disagree": 1}, "on_each_pair's_order": {"agree": 25, "disagree": 1, "too_close_to_tell": 2}, "mean_difference": 1.15, "mean_absolute_difference_as_percent_of_the_mean_size": 53.0, "mean_absolute_difference_in_changes_between_members_as_percent_of_their_mean_size": 26.7}}}]}